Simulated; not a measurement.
{"formula": "Ca2NiWO6", "space_group": "C2/m", "property": "relaxed structure and formation energy", "method": {"name": "r²SCAN+U (U = 2.4 eV on Ni and 3 eV on W)", "program": "dft", "known_error": "On oxides and halides with a U in our tests, it missed measured formation enthalpies by 0.03 eV per atom and volumes by 1% on average. Its competing phases and elements may have used any of our builds. Put on one zero, their energies agreed within 0.13 meV per atom in nine of ten, but about one magnetic run in fifty ended in another state."}, "notes": ["A learned potential took the relaxation's first steps, and DFT finished it. No distortion of lower symmetry was looked for, except any that an order of spins or orbitals brings, so the crystal may be unstable against one.", "The values with spin–orbit coupling rest on a further run, with no atom moved and the spins started along c. All the others leave it out.", "The hull is built from a list of measured and predicted phases of these elements, in the same method. Most of those were relaxed by a learned potential and then loosely by DFT, which in a few left the potential's cell as it was.", "The energies of the metals with a U, and of O₂, F₂ and Cl₂, each have a shift that is fitted to measured formation enthalpies.", "A label such as O1 counts that element's sites, in the structure's order.", "The formation energy is relative to fcc Ca, Ni's fitted energy, W's fitted energy and O₂'s fitted energy.", "The relaxed crystal is itself among the listed phases, one from the Materials Project.", "Its gap is called direct or indirect in the zone of the magnetic cell, which is twice as large as the crystal's primitive cell and folds its bands.", "The formation energy isn't corrected for spin–orbit coupling.", "In our tests on oxides of divalent Mn or Ni, the gap in r²SCAN with a U was mostly too narrow, by up to 1.8 eV.", "r²SCAN+U can choose the wrong magnetic order, or give one to a crystal that really has none."], "values": {"formation_energy_eV_per_atom": -2.604, "energy_above_hull_meV_per_atom": 21, "band_gap_eV": 3.41, "gap_is_direct": true, "least_direct_gap_eV": 3.41, "density_g_per_cm3": 6.01, "volume_Å3_per_atom": 11.56, "magnetic_order": "antiferromagnetic", "kind_of_order_is_decided_in_this_method": true, "net_moment_μB_per_formula_unit": 0.0, "band_gap_with_spin_orbit_eV": 3.31, "dimensions_of_bonding": 3, "is_polar": false, "nearest_neighbours_Å": {"W–O": 1.91, "Ni–O": 2.04, "Ca–O": 2.31}, "neighbours": {"Ca": "7 O (5 at 2.31 to 2.42 and 2 at 2.81 Å) [4 more O at 3.06 to 3.09 Å]", "Ni": "6 O (4 at 2.04 and 2 at 2.08 Å) [NiO₆ octahedron, angles 87 to 93°]", "W": "6 O (2 at 1.91 and 4 at 1.92 Å) [WO₆ octahedron]", "O1": "1 W at 1.91 Å, 1 Ni at 2.08 Å and 3 Ca (1 at 2.31 and 2 at 2.81 Å)", "O2": "1 W at 1.92 Å, 1 Ni at 2.04 Å (W–O–Ni 156°) and 2 Ca at 2.41 and 2.42 Å"}, "shortest_distances_of_other_pairs_Å": {"Ca–W": 3.27, "Ca–Ni": 3.28, "Ca–Ca": 3.74, "Ni–W": 3.85}, "lowest_mixture_of_other_formulas": [{"formula": "Ca3WO6", "space_group": "R-3", "share_of_atoms": 0.5, "formation_energy_eV_per_atom": -3.064, "structure_is_from": "the Materials Project"}, {"formula": "CaWO4", "space_group": "I4_1/a", "share_of_atoms": 0.3, "formation_energy_eV_per_atom": -2.815, "structure_is_from": "the Materials Project"}, {"formula": "NiO", "space_group": "Fm-3m", "share_of_atoms": 0.2, "formation_energy_eV_per_atom": -1.234, "structure_is_from": "the Materials Project"}], "energy_above_that_mixture_meV_per_atom": 19}, "measured": ["Measured on Ca2NiWO6 (P21/c): volume 11.50 Å³/atom (diffraction)."], "structure": {"cell": {"a": 9.445, "b": 5.47, "c": 5.484, "beta": 125.32}, "sites": [["Ca", "4i", 0.2505, 0, 0.7336], ["Ni", "2a", 0, 0, 0], ["W", "2d", 0, 0.5, 0.5], ["O", "4i", 0.2615, 0, 0.1647], ["O", "8j", 0.0529, 0.256, 0.3132]], "relaxed_in": "r²SCAN+U (U = 2.4 eV on Ni and 3 eV on W)", "before_relaxation": {"source": "a calculated one from the Alexandria database", "space_group": "C2/m", "cell": {"a": 9.586, "b": 5.543, "c": 5.536, "beta": 125.14}, "sites": [["Ca", "4i", 0.2503, 0, 0.7312], ["Ni", "2a", 0, 0, 0], ["W", "2d", 0, 0.5, 0.5], ["O", "4i", 0.2619, 0, 0.1614], ["O", "8j", 0.055, 0.255, 0.314]]}}, "notes_on_the_results": {"notes": ["Through its 7 O, Ca shares edges with 4 Ca, 3 Ni and 3 W, and corners with 2 Ca, 1 Ni and 1 W. Through its 6 O, Ni shares edges with 6 Ca, and corners with 2 Ca and 6 W. Through its 6 O, W shares edges with 6 Ca, and corners with 2 Ca and 6 Ni.", "The crystal lies 21 meV per atom above another structure of this formula, a measured one (COD 7222333) in space group P2_1/c. That structure has a formation energy of −2.625 eV per atom and 11.5 Å³ per atom, and is listed with 20 atoms in its primitive cell. On its own mesh of k-points, that structure's gap is 3.2 eV in r²SCAN+U (a full calculation may find another magnetic order, and a gap that differs by about 1 eV).", "The Ca₃WO₆ in the mixture lies 8 meV per atom below a measured form, which is in space group P2_1/c (COD 1563081).", "Occupations of the d shells' natural orbitals, out of 1 for each spin, with U = 2.4 eV on Ni and 3 eV on W: Ni, majority 1.00 × 3, 0.99 × 2 and minority 0.99 × 3, 0.14 × 2; W, 0.40 × 2, 0.35 × 2, 0.34 in both spins."]}, "run_times": {"relaxation_and_ground_state": ["The learned potential PET-OMat, first guess at the structure, which DFT may not use (10 atoms): 9 s on 4 vCPUs (AMD EPYC).", "r²SCAN+U single point, 10 runs: from 9 s (10 atoms, 72 k-points, light settings) to 22 s (20 atoms, 50 k-points, spin-polarised, light settings) on 4 vCPUs (Intel Xeon), summing to 2.4 min.", "r²SCAN+U single point, 5 runs (spin-polarised): from 5 s (20 atoms, 48 k-points, light settings) to 17 s (20 atoms, 192 k-points) on 16 vCPUs (AMD EPYC), summing to 47 s.", "r²SCAN+U relaxation (10 atoms, 72 k-points, spin-polarised, 6 steps): 6 s on 16 vCPUs (AMD EPYC).", "r²SCAN+U single point with band energies, 2 runs (20 atoms, 192 k-points, spin-polarised): 17 s (bands at 13 k-points) and 49 s (bands at 78 k-points) on 16 vCPUs.", "r²SCAN+U single point with band energies (20 atoms, 30 k-points, bands at 9 k-points, spin-polarised): 30 s on 4 vCPUs (Intel Xeon).", "r²SCAN+U+SOC single point with band energies (20 atoms, 30 k-points, bands at 9 k-points): 19 s on 16 vCPUs (AMD EPYC).", "Together these used 49 vCPU-minutes."]}}